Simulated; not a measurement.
{"formula": "SrMgSnSe4", "space_group": "Fdd2", "property": "relaxed structure and ground state", "method": {"name": "PBEsol", "program": "VASP 6.6.1", "in_general": "The crystal is relaxed with density functional theory in VASP, a plane-wave PAW code, using PBEsol, a GGA functional, with spin. DFT starts from a learned potential's guess (PET-MAD or PET-OMat) where that lies near the starting structure, and from the starting structure too where the guess goes far. A few collinear magnetic orders are tried wherever a moment survives, and the relaxation keeps the starting symmetry unless such an order lowers it. All this is at 0 K, for perfectly ordered crystals, without zero-point energy, spin–orbit coupling, a Hubbard U or long-range dispersion forces. VASP gives the energies, forces and stresses, and our own optimiser moves the atoms and the cell, with the stress corrected for the finite cutoff."}, "structure": {"cell": {"a": 21.595, "b": 21.856, "c": 13.337}, "sites": [["Sr", "8a", 0, 0, 0], ["Sr", "8a", 0, 0, 0.4953], ["Sr", "16b", 0.0021, 0.2473, 0.9972], ["Mg", "16b", 0.0734, 0.3743, 0.2822], ["Mg", "16b", 0.1127, 0.3766, 0.7498], ["Sn", "16b", 0.0692, 0.1253, 0.2064], ["Sn", "16b", 0.115, 0.1246, 0.7472], ["Se", "16b", 0.0324, 0.1232, 0.8808], ["Se", "16b", 0.0334, 0.3757, 0.6096], ["Se", "16b", 0.0346, 0.3742, 0.1008], ["Se", "16b", 0.0366, 0.127, 0.3884], ["Se", "16b", 0.1228, 0.2159, 0.6287], ["Se", "16b", 0.1234, 0.0355, 0.6242], ["Se", "16b", 0.124, 0.0335, 0.1289], ["Se", "16b", 0.1243, 0.2157, 0.1252]], "relaxed_in": "PBEsol", "starting_structure": "a measured one from the Crystallography Open Database", "before_relaxation": {"space_group": "Fdd2", "cell": {"a": 21.76, "b": 21.858, "c": 13.406}, "sites": [["Sr", "8a", 0, 0, 0], ["Sr", "8a", 0, 0, 0.4958], ["Sr", "16b", 0.002, 0.2473, 0.9963], ["Mg", "16b", 0.0738, 0.3746, 0.2809], ["Mg", "16b", 0.1118, 0.3765, 0.7493], ["Sn", "16b", 0.0693, 0.1251, 0.2063], ["Sn", "16b", 0.1148, 0.1246, 0.7467], ["Se", "16b", 0.0317, 0.1232, 0.875], ["Se", "16b", 0.0323, 0.3758, 0.614], ["Se", "16b", 0.0377, 0.3743, 0.1014], ["Se", "16b", 0.0395, 0.1267, 0.3861], ["Se", "16b", 0.1225, 0.2146, 0.6289], ["Se", "16b", 0.1234, 0.037, 0.6249], ["Se", "16b", 0.1241, 0.0352, 0.1288], ["Se", "16b", 0.1236, 0.2144, 0.1262]]}}, "values": {"volume_Å3_per_atom": 28.1, "density_g_per_cm3": 4.61, "formation_energy_eV_per_atom": -1.086, "band_gap_eV": 1.78, "least_direct_gap_eV": 1.78, "magnetic_order": "none"}, "measured": ["Measured at an unlisted temperature: a = 21.760 Å, b = 21.858 Å and c = 13.406 Å (Assoud et al., Chemistry of Materials, 2004; COD 4000405). The relaxed volume is 1.3% smaller. In the measured cell, the relaxed fractional coordinates put every atom within 0.08 Å of its measured place."], "notes_on_the_results": {"notes": ["Relaxed SrMgSnSe₄: space group Fdd2, 56 atoms in the primitive cell, 28.10 Å³ per atom, 4.61 g/cm³", "Neighbours: Sr1, Sr2 and Sr3 have 8 Se at 3.17 to 3.31 Å. Mg1 and Mg2 have 4 Se at 2.54 to 2.64 Å [MgSe₄, with angles of 97 to 127°]. Sn1 and Sn2 have 4 Se at 2.52 to 2.57 Å [SnSe₄, with angles of 101 to 122°]. Se1, Se2, Se3, Se4, Se5, Se6, Se7 and Se8 have 1 Sn at 2.52 to 2.57 Å, 1 Mg at 2.54 to 2.64 Å and 2 Sr at 3.17 to 3.31 Å. The shortest Mg–Sn distance is 3.28 Å and Sr–Sn 4.00 Å.", "Formation energy: −1.086 eV per atom, from fcc Sr (space group Fm-3m), hcp Mg (space group P6_3/mmc), white Sn (space group I4_1/amd; PBEsol puts this form 30 meV per atom lower than grey Sn) and trigonal Se (space group P3_121).", "Magnetism: no moments survive from a start with parallel spins.", "Band gap (PBEsol): 1.78 eV, direct, at Γ."]}, "run_times": {"this_calculation": ["The learned potential PET-MAD, first guess at the structure, which DFT may not use (56 atoms): 12 s on 4 vCPUs (Intel Xeon).", "VASP, PBEsol single point, 2 runs (56 atoms): 17 min (4 k-points, spin-polarised, light settings) and 27 min (16 k-points) on 32 vCPUs.", "The learned potential PET-OMat, finite-difference Hessian to precondition DFT's relaxation (56 atoms): 14 s on 4 vCPUs (Intel Xeon).", "VASP, PBEsol relaxation (56 atoms, 4 k-points, 4 steps): 35 min on 32 vCPUs (Intel Xeon).", "VASP, PBEsol single point with band energies (56 atoms, 2×2×2 k-mesh, bands at 16 k-points): 43 min on 32 vCPUs (AMD EPYC).", "Together these used 65 vCPU-hours."]}}